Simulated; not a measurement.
{"formula": "CrPd7Cu4", "space_group": "C2/m", "property": "relaxed structure and formation energy", "method": {"name": "r²SCAN", "program": "dft", "known_error": "On magnetic metals in our tests, it missed measured formation enthalpies by 0.08 eV per atom and volumes by 2% on average. Its competing phases and elements may have used any of our builds. Put on one zero, their energies agreed within 0.13 meV per atom in nine of ten, but about one magnetic run in fifty ended in another state."}, "notes": ["A learned potential took the relaxation's first steps, and DFT finished it. No distortion of lower symmetry was looked for, except any that an order of spins or orbitals brings, so the crystal may be unstable against one.", "The hull is built from a list of measured and predicted phases of these elements, in the same method. Most of those were relaxed by a learned potential and then loosely by DFT, which in a few left the potential's cell as it was.", "In our tests the cohesive energies of 22 transition metals missed by 0.4 eV per atom on average, and a compound carries its elements' errors in proportion.", "The states at the Fermi level are averaged over about 0.1 eV.", "A label such as Pd1 counts that element's sites, in the structure's order.", "The formation energy is relative to antiferromagnetic bcc Cr, fcc Pd (ferromagnetic in r²SCAN, unlike the real metal; the moments lower that metal by about 10 meV per Pd atom) and fcc Cu.", "Our list of phases has no other structure of this formula, so none was compared.", "r²SCAN puts the magnetic metals Cr, Fe and Co too low in energy beside many of their compounds, so one that has been made can seem unstable, most of all where that element is among its competing phases. In our tests, the formation energies of CoSb, Co₂P, Zr₂Co, HfCo₂, FeGe, FeSi and Cr₃Si lay about 0.1 to 0.2 eV per atom above measured ones, but those of Pt's alloys with Cr or Fe (CrPt₃, FePt, FePt₃ and Fe₃Pt) lay about as far below.", "r²SCAN can give a metal moments that are too large, or that the real one lacks, and can choose the wrong order."], "values": {"formation_energy_eV_per_atom": -0.078, "energy_above_hull_meV_per_atom": 58, "cohesive_energy_eV_per_atom": 4.06, "band_gap_eV": 0.0, "states_at_fermi_level_per_eV_per_atom": 0.57, "unenhanced_sommerfeld_coefficient_mJ_per_K2_per_mol_of_atoms": 1.35, "density_g_per_cm3": 10.52, "volume_Å3_per_atom": 13.82, "magnetic_order": "antiferromagnetic", "kind_of_order_is_decided_in_this_method": true, "net_moment_μB_per_formula_unit": 0.0, "dimensions_of_bonding": 3, "is_polar": false, "nearest_neighbours_Å": {"Cu–Cu": 2.51, "Cr–Pd": 2.53, "Pd–Cu": 2.53}, "neighbours": {"Cr": "8 Pd (2 at 2.53, 2 at 2.61 and 4 at 2.62 Å) and 2 Cu at 2.93 Å", "Pd1": "6 Cu (2 at 2.64 and 4 at 2.66 Å) and 8 Pd (2 at 2.72, 2 at 2.84 and 4 at 2.99 Å)", "Pd2": "1 Cr at 2.53 Å, 4 Cu (3 at 2.58 and 1 at 2.89 Å) and 7 Pd at 2.70 to 3.03 Å", "Pd3": "3 Cr (1 at 2.61 and 2 at 2.62 Å), 4 Cu (1 at 2.62, 2 at 2.63 and 1 at 2.66 Å) and 7 Pd at 2.78 to 3.08 Å", "Pd4": "5 Cu (4 at 2.53 to 2.56 and 1 at 2.95 Å) and 7 Pd at 2.70 to 2.99 Å", "Cu1": "1 Cu at 2.51 Å and 8 Pd at 2.53 to 2.89 Å", "Cu2": "1 Cu at 2.51 Å, 8 Pd at 2.58 to 2.95 Å and 1 Cr at 2.93 Å"}, "lowest_mixture_of_other_formulas": [{"formula": "PdCu", "space_group": "Pm-3m", "share_of_atoms": 0.667, "formation_energy_eV_per_atom": -0.124, "structure_is_from": "the Materials Project"}, {"formula": "CrPd3", "space_group": "Pm-3m", "share_of_atoms": 0.333, "formation_energy_eV_per_atom": -0.161, "structure_is_from": "the Materials Project"}], "energy_above_that_mixture_meV_per_atom": 58}, "structure": {"cell": {"a": 7.25, "b": 4.359, "c": 10.512, "beta": 93.19}, "sites": [["Cr", "2a", 0, 0, 0], ["Pd", "2c", 0, 0, 0.5], ["Pd", "4i", 0.0006, 0, 0.2409], ["Pd", "4i", 0.3328, 0, 0.9166], ["Pd", "4i", 0.3358, 0, 0.6518], ["Cu", "4i", 0.3308, 0, 0.4077], ["Cu", "4i", 0.3349, 0, 0.1694]], "relaxed_in": "r²SCAN", "before_relaxation": {"source": "a calculated one from the Alexandria database", "space_group": "P-3m1", "cell": {"a": 4.316, "c": 10.63}, "sites": [["Cr", "1a", 0, 0, 0], ["Pd", "1b", 0, 0, 0.5], ["Pd", "2c", 0, 0, 0.2391], ["Pd", "2d", "1/3", "2/3", 0.0825], ["Pd", "2d", "1/3", "2/3", 0.3475], ["Cu", "2d", "1/3", "2/3", 0.5917], ["Cu", "2d", "1/3", "2/3", 0.8305]]}}, "notes_on_the_results": {"notes": ["The crystal's relaxation began in space group P-3m1 with 12 atoms in the primitive cell, and didn't keep that symmetry."]}, "run_times": {"relaxation_and_ground_state": ["The learned potential PET-OMat, first guess at the structure, which DFT may not use (12 atoms): 7 s on 4 vCPUs (Intel Xeon).", "r²SCAN single point, 3 runs (12 atoms, spin-polarised): from 17 s (81 k-points) to 30 s (324 k-points, light settings) on 4 vCPUs (Intel Xeon), summing to 71 s.", "r²SCAN single point, 10 runs (spin-polarised): from 10 s (12 atoms, 400 k-points, light settings) to 2.2 min (48 atoms, 144 k-points, light settings) on 16 vCPUs (Intel Xeon), summing to 8.9 min.", "r²SCAN relaxation, 3 runs (spin-polarised): from 14 s (12 atoms, 243 k-points, 5 steps) to 4.4 min (24 atoms, 288 k-points, 8 steps) on 16 vCPUs (Intel Xeon), summing to 6.3 min.", "r²SCAN single point with band energies (24 atoms, 288 k-points, bands at 218 k-points, spin-polarised): 5.2 min on 16 vCPUs (Intel Xeon).", "Together these used 5.5 vCPU-hours."]}}